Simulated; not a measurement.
{"formula": "ZnMnP2O7", "space_group": "P-1", "property": "electric field gradients and quadrupole couplings", "method": {"name": "r²SCAN+U (U = 1.7 eV on Mn)", "program": "dft", "known_error": "In our tests on 74 crystals, none a known magnet or with a U, 83 quadrupole couplings lay typically 10% from the measured ones, but small ones can be far off, and in four salts with nearly degenerate d orbitals Fe's Mössbauer splittings were mostly 1.6 to 3 times too large."}, "notes": ["The gradients are for atoms at rest. Vzz is the tensor's principal value of largest size. A coupling is the size of eQVzz/h, for the isotope's tabulated quadrupole moment Q (Stone, IAEA, INDC(NDS)-0833, 2021). A site's number counts its element's sites in the structure's order.", "The gradients are those of the magnetic state, whose order, uneven filling of the orbitals or slight distortion can give a site a gradient or an asymmetry that the structure's symmetry forbids. Where it makes a site's atoms differ, the largest is given. An NQR line leaves out the hyperfine field of that order, which would split it.", "The remaining notes are on the crystal's structure and ground state.", "In our tests on oxides of divalent Mn or Ni, the gap in r²SCAN with a U was mostly too narrow, by up to 1.8 eV.", "r²SCAN+U can choose the wrong magnetic order, or give one to a crystal that really has none."], "caution": "The crystal's structure or ground state is in some doubt; see the notes after the results.", "structure": {"cell": {"a": 5.353, "b": 6.5, "c": 7.444, "alpha": 80.39, "beta": 84.83, "gamma": 72.67}, "sites": [["Zn", "2i", 0.1801, 0.3478, 0.3523], ["Mn", "2i", 0.2011, 0.8436, 0.8408], ["P", "2i", 0.2819, 0.8104, 0.3938], ["P", "2i", 0.2869, 0.315, 0.9135], ["O", "2i", 0.1151, 0.6521, 0.4233], ["O", "2i", 0.1208, 0.0457, 0.3369], ["O", "2i", 0.1317, 0.5404, 0.8268], ["O", "2i", 0.1367, 0.1478, 0.9277], ["O", "2i", 0.4018, 0.3149, 0.0941], ["O", "2i", 0.4602, 0.7553, 0.216], ["O", "2i", 0.4491, 0.7851, 0.5549]], "relaxed_in": "r²SCAN+U (U = 1.7 eV on Mn)", "starting_structure": "a calculated one from the Materials Project"}, "values": {"sites": {"Zn": {"Vzz_1e21_V_per_m2": 3.22, "asymmetry": 0.25, "isotope": "67Zn", "quadrupole_coupling_size_MHz": 9.51, "highest_NQR_line_MHz": 2.82}, "Mn": {"Vzz_1e21_V_per_m2": 6.77, "asymmetry": 0.13, "Vzz_axis": "at 85° to its shortest bond (to O)", "isotope": "55Mn", "quadrupole_coupling_size_MHz": 54.0, "highest_NQR_line_MHz": 16.2}, "P1": {"Vzz_1e21_V_per_m2": 6.27, "asymmetry": 0.06}, "P2": {"Vzz_1e21_V_per_m2": 6.38, "asymmetry": 0.07}, "O1": {"Vzz_1e21_V_per_m2": 9.61, "asymmetry": 0.68, "isotope": "17O", "quadrupole_coupling_size_MHz": 5.95, "highest_NQR_line_MHz": 1.66}, "O2": {"Vzz_1e21_V_per_m2": 9.82, "asymmetry": 0.61, "isotope": "17O", "quadrupole_coupling_size_MHz": 6.08, "highest_NQR_line_MHz": 1.72}, "O3": {"Vzz_1e21_V_per_m2": 9.43, "asymmetry": 0.49, "isotope": "17O", "quadrupole_coupling_size_MHz": 5.84, "highest_NQR_line_MHz": 1.68}, "O4": {"Vzz_1e21_V_per_m2": 9.1, "asymmetry": 0.57, "isotope": "17O", "quadrupole_coupling_size_MHz": 5.63, "highest_NQR_line_MHz": 1.6}, "O5": {"Vzz_1e21_V_per_m2": 9.23, "asymmetry": 0.54, "isotope": "17O", "quadrupole_coupling_size_MHz": 5.71, "highest_NQR_line_MHz": 1.63}, "O6": {"Vzz_1e21_V_per_m2": 15.1, "asymmetry": 0.14, "isotope": "17O", "quadrupole_coupling_size_MHz": 9.37, "highest_NQR_line_MHz": 2.8}, "O7": {"Vzz_1e21_V_per_m2": 9.63, "asymmetry": 0.62, "isotope": "17O", "quadrupole_coupling_size_MHz": 5.96, "highest_NQR_line_MHz": 1.68}}}, "ground_state": {"method": "r²SCAN+U", "program": "dft", "energy_above_hull_meV_per_atom": 8, "magnetic_order": "antiferromagnetic"}, "notes_on_the_results": {"notes": ["By Löwdin's projections, Mn's d orbitals hold 5.19 electrons, and dxy + dx²−y² − (dxz + dyz)/2 − dz² is +0.04, with z along the axis of Vzz. These counts move charge from anions to cations, so they compare only between sites with like neighbours, and to about 0.03 electron. A positive imbalance makes Vzz more positive, but uneven p orbitals, which aren't counted, often outweigh it.", "The remaining notes are on the crystal's structure and ground state.", "The crystal lies 8 meV per atom above another structure of this formula, one from the Materials Project in space group P2_1/c."]}, "run_times": {"this_property": ["r²SCAN+U single point with electric field gradients (44 atoms, 84 k-points, spin-polarised): 1.8 min on 16 vCPUs (AMD EPYC).", "r²SCAN+U single point (44 atoms, 84 k-points, spin-polarised): 1.9 min on 16 vCPUs (AMD EPYC).", "Together these used 59 vCPU-minutes."]}}